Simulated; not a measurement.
{"material": "amorphous Zn₇₈Ga₂₂ oxide", "nominal_atomic_percent": {"Ga": 10.43, "O": 52.61, "Zn": 36.97}, "how_its_cells_were_made": "The learned potential PET-MAD-S 1.6 cooled 6 melts of about 97 atoms (starting temperature 2800 to 3400 K) at 62 to 200 K/ps, with its pressure corrected to DFT's, to 45% of their starting temperature, and then to 300 K in a few ps. VASP, in r²SCAN+rVV10 without spin, then relaxed each glass's atoms and volume at 0 K. Springs kept the hot anions from pairing. So fast a quench leaves more disorder than a real glass has, and the composition may really crystallise or unmix.", "cell": "Number 2 of 6. One cell's values scatter about the glass's.", "atoms_in_the_cell": {"Ga": 10, "O": 51, "Zn": 36}, "structure": {"method": "A learned potential's quench, last relaxed in r²SCAN+rVV10 by our DFT code.", "cubic_cell_side_angstrom": 10.737, "positions_angstrom": {"Ga": [[6.36, 10.27, 1.93], [3.68, 0.58, 1.34], [6.31, 4.66, 4.11], [8.07, 0.8, 10.46], [2.12, 6.2, 0.75], [9.65, 1.57, 2.52], [2.51, 1.38, 9.23], [1.16, 10.06, 2.76], [5.36, 5.6, 1.03], [4.64, 8.38, 7.12]], "O": [[10.15, 10.56, 2.79], [2.79, 7.82, 7.07], [10.04, 7.86, 4.52], [9.1, 2.1, 4.22], [7.29, 10.37, 3.5], [0.53, 6.27, 1.71], [3.68, 6.08, 1.73], [4.69, 4.75, 4.96], [4.56, 8.95, 5.34], [0.26, 2.85, 2.21], [2.68, 7.43, 10.25], [6.2, 2.89, 3.52], [2.87, 3.58, 3.15], [8.16, 6.44, 9.88], [6.57, 1.45, 9.67], [5.19, 9.91, 7.92], [10.7, 8.27, 9.47], [7.49, 7.63, 4.09], [2.53, 0.56, 2.75], [3.97, 10.0, 0.07], [1.33, 8.91, 1.39], [1.76, 10.48, 8.95], [10.11, 10.56, 6.76], [3.89, 1.56, 5.59], [8.81, 6.3, 7.2], [7.12, 9.92, 0.21], [0.72, 5.84, 7.91], [8.72, 4.77, 2.07], [8.22, 1.69, 1.35], [1.22, 2.06, 5.45], [6.17, 5.75, 2.66], [5.7, 7.05, 10.71], [9.68, 4.1, 10.07], [2.22, 6.55, 4.54], [5.18, 8.92, 2.31], [6.77, 1.66, 6.25], [10.72, 4.83, 4.72], [1.53, 9.67, 4.57], [5.62, 6.86, 7.26], [9.45, 3.11, 7.12], [6.08, 4.05, 0.27], [1.82, 4.53, 0.06], [7.78, 4.78, 5.17], [8.75, 8.03, 1.59], [2.84, 1.79, 0.25], [4.07, 1.92, 8.36], [3.03, 4.53, 7.29], [5.37, 1.07, 1.76], [9.65, 0.82, 9.63], [6.32, 4.29, 7.97], [1.32, 2.57, 8.45]], "Zn": [[1.64, 7.62, 8.58], [9.08, 4.05, 3.87], [8.38, 6.86, 5.51], [3.47, 5.44, 3.57], [10.11, 4.87, 6.63], [2.09, 9.38, 10.44], [2.12, 3.1, 1.4], [10.57, 10.2, 8.6], [8.0, 6.5, 2.53], [5.47, 10.58, 9.65], [6.49, 2.65, 1.6], [2.82, 8.32, 5.01], [4.35, 2.74, 4.17], [2.45, 0.63, 4.8], [4.34, 8.16, 0.74], [10.58, 9.3, 5.56], [2.65, 2.67, 6.78], [7.42, 7.97, 0.1], [2.13, 5.98, 6.39], [7.54, 3.32, 6.77], [5.87, 8.56, 4.08], [10.46, 4.47, 1.07], [7.99, 4.64, 0.01], [5.55, 2.99, 9.18], [1.11, 3.35, 4.04], [10.1, 2.6, 8.94], [7.23, 1.33, 4.46], [5.19, 0.86, 6.93], [10.46, 7.98, 0.76], [9.81, 6.59, 8.87], [0.42, 6.5, 3.69], [10.12, 1.62, 6.01], [8.82, 9.09, 3.32], [7.06, 6.14, 8.28], [1.77, 4.43, 8.88], [4.85, 5.1, 6.91]]}}, "density": {"method": "The volume that VASP's r²SCAN+rVV10 gave after the learned potential's quench.", "known_error": "It was 4% from the measured density (root mean square) in 45 oxide glasses and dense films.", "g_per_cm3": 5.19}, "thermal_conductivity": {"method": "Calculated by the harmonic theory of Allen and Feldman, in r²SCAN+rVV10 without spin, by our plane-wave PAW DFT code. That relaxed the cell's atoms again at its volume, to 0.003 eV/Å, and found its force constants by perturbation theory, at 500 eV and Γ. They were interpolated to 4×4×4 wavevectors, with the long-ranged forces of the Born charges. A mode's diffusivity sums its couplings to the others by the heat flux, and we gave that sum's delta function a Gaussian's standard deviation of 0.95 meV, which is four spacings of the lower half of the modes. The modes have Bose–Einstein statistics, and the structure is frozen at every temperature. Anharmonicity, the long free paths of sound waves, any electrons' heat and a film's interfaces are left out.", "known_error": "It usually reads low, and it failed its check on films. For about 55 bulk oxide glasses at room temperature, it gave a median 0.8 of the measured value, and 0.65 to 1.1 for eight in ten. About a quarter of those were measured as diffusivities, which we multiplied by our own heat capacities. For 19 oxide and nitride films the median was 0.8 too, but that range was 0.5 to 1.6, and it predicted the changes between one laboratory's films no better than assuming none. In–Zn and In–Ga–Zn oxides read 0.45 to 0.75, and no oxide of Hf or Zr could be checked. Other temperatures are nearly unchecked, and the cold values can be much lower still, as Si₃N₄'s was at 100 K.", "at_300_k_w_per_m_k": 0.718, "along_x_y_and_z_at_300_k_w_per_m_k": [0.76, 0.687, 0.707], "by_temperature_w_per_m_k": {"100 K": 0.456, "150 K": 0.569, "200 K": 0.639, "250 K": 0.686, "300 K": 0.718, "400 K": 0.756, "500 K": 0.777, "600 K": 0.789}}, "dielectric_response": {"method": "Perturbation theory in r²SCAN+rVV10 by our DFT code, on a shifted 2×2×2 mesh, with the ions' part from the harmonic modes at Γ. One soft mode can dominate that part in a cell.", "known_error": "These weren't themselves checked against measurements. In 356 oxide cells both constants were a median 2% above those of a method in VASP, whose static constant erred by about 25% against measured oxides. That one was 1.6 to 1.8 times too high for five of nine films with much La or Zr, and only 0.4 to 0.6 of the four highest measured constants, those of Nb₂O₅, SrTa₂O₆, LaLuO₃ and a bismuth borate.", "electronic_dielectric_constant": 3.87, "static_dielectric_constant": 11.6, "mean_born_charges_e": {"Ga": 2.72, "O": -1.99, "Zn": 2.06}}, "notes_on_the_results": {"remarks": ["2 of the 6 melts showed Bragg peaks at first, and ended amorphous only when cooled again, faster."]}, "run_times": ["r²SCAN+rVV10 relaxation, perturbation theory with a field and Allen–Feldman sums in our DFT code (97 atoms): 650 s on 16 vCPUs (AMD EPYC)."]}